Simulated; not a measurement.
{"formula": "EuPdTeO6", "space_group": "P312", "property": "orbital make-up of the electronic states", "method": {"name": "r²SCAN, with Löwdin's projections of the states", "program": "our DFT code", "known_error": "In our tests on 61 crystals, our DFT code and VASP agreed within 0.05 eV on a centre and 1 point on a share nine times in ten, but another choice of orbitals often changes a share by 10 to 60% of itself, and typically moves a centre by 0.1 eV, or by 0.3 for an early metal's d and 0.7 for a metal's p."}, "notes": ["Our DFT code projects the states on free atoms' orbitals, made orthogonal by Löwdin's method, and our own script averages over energy, so counts and shares are approximate.", "A shell's centre is the mean energy of the middle 80% of its filled states, over all its element's atoms, and its marks are the means around their 10% and 90% points. Its count includes its share of the bonds, so a formally empty shell has one too.", "What a shell has below the lowest energy that is counted, as in the 2s bands of N, O and F, is left out, so its count can be short.", "Energies are from the Fermi level, and states are counted down to −12 eV, or −17 for Te 5s. A shell may have gaps between its marks, so its centre is a mean and needn't be a level. Weight in a distant band can pull a mark far out, and the centre too.", "Densities of states are of both spins, and are converged to about 5%, except beside narrow peaks and in dips. Those at the Fermi level are averaged over about 0.1 eV, so beside a steep edge they take in its tail.", "The rest of the states lies in shells that aren't named, such as most elements' outer s, or in no orbital, as between the atoms. Most metals' empty p shells aren't projected on, so their neighbours' counts and shares take in part of that weight.", "The d shell of Eu is wide enough to take in part of the neighbours' states, so its weight in the filled states and at the Fermi level can be too high.", "These states are calculated without spin–orbit coupling, which would split Eu 4f and Te 5p.", "The remaining notes are on the crystal's structure and ground state.", "r²SCAN can make the volume of a compound of divalent Eu 5% too small. It also binds trivalent Eu too weakly, by about 0.6 eV for each Eu atom beyond its usual error, in our test against measurement.", "r²SCAN can give a metal moments that are too large, or that the real one lacks, and can choose the wrong order."], "caution": "The crystal's structure or ground state is in some doubt; see the notes after the results.", "structure": {"cell": {"a": 5.238, "c": 5.116}, "sites": [["Eu", "1a", 0, 0, 0], ["Pd", "1d", "1/3", "2/3", 0.5], ["Te", "1f", "2/3", "1/3", 0.5], ["O", "6l", 0.3734, 0.0169, 0.713]], "relaxed_in": "r²SCAN", "starting_structure": "a guess, made by putting other elements into another crystal's structure, and relaxing or resizing it with learned potentials"}, "values": {"filled_shells": {"Eu 5d": {"electrons_per_atom": 0.9, "centre_eV": -4.88, "lower_mark_eV": -7.6, "upper_mark_eV": -2.6}, "Eu 4f": {"electrons_per_atom": 6.5, "centre_eV": -0.76, "lower_mark_eV": -1.2, "upper_mark_eV": -0.4}, "Pd 4d": {"electrons_per_atom": 8.0, "centre_eV": -4.44, "lower_mark_eV": -7.3, "upper_mark_eV": -1.9}, "Te 5s": {"electrons_per_atom": 0.7, "centre_eV": -11.14, "lower_mark_eV": -11.3, "upper_mark_eV": -8.5}, "Te 5p": {"electrons_per_atom": 1.2, "centre_eV": -7.23, "lower_mark_eV": -7.9, "upper_mark_eV": -4.4}, "O 2p": {"electrons_per_atom": 4.9, "centre_eV": -4.47, "lower_mark_eV": -7.4, "upper_mark_eV": -2.4}}, "states_at_the_fermi_level_per_eV_per_atom": 0.44, "mean_states_per_eV_per_atom_in_ranges_from_the_fermi_level": {"−1.5 to 0 eV": 0.52, "−0.3 to 0 eV": 0.37, "0 to 0.3 eV": 0.35, "0 to 1.5 eV": 0.3}, "shares_at_the_fermi_level_percent": {"Eu 4f": 58, "O 2p": 21, "Pd 4d": 16, "Eu 5d": 1, "the rest": 3}, "states_at_the_fermi_level_per_eV_per_atom_of_its_element": {"Eu 5d": 0.042, "Eu 4f": 2.31, "Pd 4d": 0.65, "Te 5s": 0.003, "Te 5p": 0.018, "O 2p": 0.14}}, "ground_state": {"method": "r²SCAN", "program": "our DFT code", "energy_above_hull_meV_per_atom": 0, "magnetic_order": "ferromagnetic"}, "repeats": [{"of": "the analysis of the shells", "report": ["Our own script projected VASP's r²SCAN states of our DFT code's structure on free atoms' orbitals, made orthogonal by Löwdin's method, so counts and shares are approximate.", "Filled states per atom, of the shells that this analysis covers, with their centre, and in brackets their mean energies around the 10% and the 90% mark: Eu 5d, 0.9 electrons at −4.86 eV (−7.59 to −2.58); Eu 4f, 6.5 electrons at −0.77 eV (−1.26 to −0.39); Pd 4d, 8.0 electrons at −4.42 eV (−7.29 to −1.89); Te 5s, 0.7 electrons at −11.17 eV (−11.32 to −8.59); Te 5p, 1.2 electrons at −7.25 eV (−7.89 to −4.44); O 2p, 4.9 electrons at −4.48 eV (−7.41 to −2.37).", "Energies are from the Fermi level, and states are counted down to −12 eV, or −17 for Te 5s. A shell may have gaps between its marks, and a little weight in a distant band can pull either one far out. The d shell of Eu is wide enough to take in part of its neighbours' states, so its count can be too high."]}, {"of": "the analysis of the Fermi level", "report": ["Our own script projected VASP's r²SCAN states of our DFT code's structure on free atoms' orbitals, made orthogonal by Löwdin's method, so counts and shares are approximate.", "States at the Fermi level, per eV and per atom of each element: Eu 5d 0.041, Eu 4f 2.250, Pd 4d 0.636, Te 5s 0.003, Te 5p 0.017 and O 2p 0.135. So the states there are 1% Eu 5d, 58% Eu 4f, 16% Pd 4d, 21% O 2p and 3% in other orbitals.", "All the states, of both spins, per eV and atom: 0.431 at the Fermi level. Below it they average 0.370 over 0.3 eV and 0.519 over 1.5 eV, and above it 0.359 and 0.296.", "Within 1.5 eV of the Fermi level, and averaged over about 0.1 eV, that density is highest (1.52) at −0.55 eV, and stays above half of that from −0.68 to −0.48 eV. It is lowest (0.000) at the upper end of that range."]}], "notes_on_the_results": {"notes": ["Within 1.5 eV of the Fermi level the density of states, per eV and atom and averaged over about 0.1 eV, is highest (1.41) at −0.55 eV. It stays above half of that from −0.68 to −0.48 eV. Within 1.5 eV of the Fermi level it is lowest (0.000) at the upper end of that range.", "The remaining notes are on the crystal's structure and ground state.", "Its Eu has a moment of about 6 μB, which marks it as trivalent, or nearly so. The real trivalent ion has no moment in its ground state, since its orbital moment, which is left out here, cancels its spin. r²SCAN also puts its one empty majority-spin 4f level at or just above the Fermi level, which closes any real gap or makes it far too narrow.", "A distortion to a lower symmetry strains the crystal by up to 0.8% and shifts atoms by up to 0.05 Å, which is averaged out in the structure that is given.", "r²SCAN puts europium's filled 4f states too high, which often closes a gap, and then makes its magnetic order unreliable. In that functional the crystal's electrons nearly fill whole bands, so the real one may well be a semiconductor."]}, "run_times": {"this_property": ["Our DFT code, r²SCAN single point with density of states (9 atoms, 448 k-points, 2,925-point k-mesh for the density of states, spin-polarised): 5.2 min on 16 vCPUs (Intel Xeon)."]}}